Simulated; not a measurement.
{"material": "amorphous In₅₄Zn₄₆ oxide", "nominal_atomic_percent": {"In": 23.79, "O": 55.95, "Zn": 20.26}, "how_its_cells_were_made": "The learned potential PET-MAD-S 1.6 cooled 6 melts of about 101 atoms (starting temperature 3000 to 3300 K) at 66 to 650 K/ps, with its pressure corrected to DFT's, to 45% of their starting temperature, and then to 300 K in a few ps. VASP, in r²SCAN+rVV10 without spin, then relaxed each glass's atoms and volume at 0 K. Springs kept the hot anions from pairing. So fast a quench leaves more disorder than a real glass has, and the composition may really crystallise or unmix.", "cell": "Number 6 of 6. One cell's values scatter about the glass's.", "atoms_in_the_cell": {"In": 24, "O": 56, "Zn": 20}, "structure": {"method": "A learned potential's quench, last relaxed in r²SCAN+rVV10 by our DFT code.", "cubic_cell_side_angstrom": 10.843, "positions_angstrom": {"In": [[0.69, 5.01, 5.5], [9.2, 10.23, 4.3], [8.74, 5.1, 7.92], [9.27, 2.53, 5.78], [2.4, 7.44, 1.34], [5.75, 2.9, 7.74], [7.86, 8.21, 9.68], [2.79, 4.24, 10.68], [6.61, 5.31, 5.29], [10.3, 6.5, 0.32], [3.37, 6.79, 4.52], [5.33, 4.96, 2.1], [5.43, 2.36, 0.19], [7.87, 7.54, 2.37], [1.61, 1.55, 5.79], [3.26, 9.01, 6.98], [3.0, 1.49, 8.74], [5.29, 10.26, 9.68], [9.02, 7.75, 6.28], [7.83, 0.01, 1.21], [8.47, 2.14, 9.28], [7.46, 10.72, 7.33], [1.9, 9.92, 3.64], [0.21, 10.01, 8.5]], "O": [[8.48, 1.45, 4.17], [0.29, 0.5, 4.5], [1.34, 8.53, 7.57], [2.17, 3.07, 4.19], [4.66, 5.27, 4.06], [6.07, 6.89, 1.69], [1.21, 0.8, 7.78], [6.46, 9.18, 8.27], [8.0, 4.01, 6.25], [9.28, 0.85, 10.64], [9.6, 10.61, 2.29], [9.22, 9.06, 8.19], [0.36, 3.18, 6.54], [1.44, 5.97, 3.62], [9.93, 3.71, 9.25], [3.98, 0.82, 10.56], [0.95, 10.34, 10.52], [3.4, 2.29, 6.73], [10.24, 6.08, 6.79], [6.45, 1.37, 1.74], [4.0, 10.57, 8.07], [0.96, 5.01, 0.95], [6.85, 9.35, 2.96], [7.27, 3.84, 8.85], [6.2, 1.29, 6.48], [10.25, 3.84, 4.11], [1.1, 7.51, 10.47], [2.37, 0.47, 2.23], [1.54, 2.56, 10.03], [2.01, 5.03, 8.8], [7.83, 9.52, 5.68], [6.21, 6.85, 9.56], [6.51, 1.24, 9.34], [8.8, 6.21, 9.78], [2.48, 5.84, 6.12], [7.0, 4.13, 3.5], [6.67, 9.48, 0.18], [7.41, 6.59, 7.03], [9.5, 6.16, 2.3], [4.79, 2.06, 4.14], [4.3, 3.26, 9.32], [3.89, 8.84, 0.37], [3.7, 5.96, 0.65], [3.8, 7.26, 8.31], [7.59, 6.99, 4.42], [9.04, 1.21, 7.45], [0.88, 8.58, 2.31], [5.09, 4.55, 6.62], [6.58, 4.05, 0.71], [10.25, 8.46, 4.73], [2.93, 10.5, 5.38], [0.09, 2.57, 1.65], [9.09, 8.31, 0.67], [4.79, 8.01, 5.77], [3.9, 3.35, 1.47], [3.45, 8.3, 3.08]], "Zn": [[0.83, 3.47, 8.37], [5.29, 8.71, 1.8], [0.38, 1.24, 0.26], [3.34, 2.03, 2.81], [10.82, 7.2, 3.44], [3.59, 5.3, 7.62], [1.08, 4.07, 2.79], [3.92, 3.65, 5.09], [10.67, 3.68, 0.13], [8.77, 4.61, 3.22], [1.63, 6.96, 8.64], [6.33, 8.59, 4.72], [6.95, 5.26, 10.23], [4.51, 0.86, 5.69], [10.22, 1.64, 3.09], [4.47, 7.19, 10.19], [6.65, 2.15, 3.53], [10.61, 9.49, 0.98], [5.74, 7.39, 7.61], [2.76, 10.46, 0.57]]}}, "density": {"method": "The volume that VASP's r²SCAN+rVV10 gave after the learned potential's quench.", "known_error": "It was 4% from the measured density (root mean square) in 45 oxide glasses and dense films.", "g_per_cm3": 6.46}, "thermal_conductivity": {"method": "Calculated by the harmonic theory of Allen and Feldman, in r²SCAN+rVV10 without spin, by our plane-wave PAW DFT code. That relaxed the cell's atoms again at its volume, to 0.003 eV/Å, and found its force constants by perturbation theory, at 500 eV and Γ. They were interpolated to 4×4×4 wavevectors, with the long-ranged forces of the Born charges. A mode's diffusivity sums its couplings to the others by the heat flux, and we gave that sum's delta function a Gaussian's standard deviation of 0.94 meV, which is four spacings of the lower half of the modes. The modes have Bose–Einstein statistics, and the structure is frozen at every temperature. Anharmonicity, the long free paths of sound waves, any electrons' heat and a film's interfaces are left out.", "known_error": "It usually reads low, and it failed its check on films. For about 55 bulk oxide glasses at room temperature, it gave a median 0.8 of the measured value, and 0.65 to 1.1 for eight in ten. About a quarter of those were measured as diffusivities, which we multiplied by our own heat capacities. For 19 oxide and nitride films the median was 0.8 too, but that range was 0.5 to 1.6, and it predicted the changes between one laboratory's films no better than assuming none. In–Zn and In–Ga–Zn oxides read 0.45 to 0.75, and no oxide of Hf or Zr could be checked. Other temperatures are nearly unchecked, and the cold values can be much lower still, as Si₃N₄'s was at 100 K.", "at_300_k_w_per_m_k": 0.812, "along_x_y_and_z_at_300_k_w_per_m_k": [0.783, 0.798, 0.857], "by_temperature_w_per_m_k": {"100 K": 0.473, "150 K": 0.613, "200 K": 0.707, "250 K": 0.77, "300 K": 0.812, "400 K": 0.862, "500 K": 0.888, "600 K": 0.904}}, "dielectric_response": {"method": "Perturbation theory in r²SCAN+rVV10 by our DFT code, on a shifted 2×2×2 mesh, with the ions' part from the harmonic modes at Γ. One soft mode can dominate that part in a cell.", "known_error": "These weren't themselves checked against measurements. In 356 oxide cells both constants were a median 2% above those of a method in VASP, whose static constant erred by about 25% against measured oxides. That one was 1.6 to 1.8 times too high for five of nine films with much La or Zr, and only 0.4 to 0.6 of the four highest measured constants, those of Nb₂O₅, SrTa₂O₆, LaLuO₃ and a bismuth borate.", "electronic_dielectric_constant": 4.6, "static_dielectric_constant": 18.2, "mean_born_charges_e": {"In": 3.22, "O": -2.14, "Zn": 2.13}}, "notes_on_the_results": {"remarks": ["4 of the 6 melts showed Bragg peaks at first, and ended amorphous only when cooled again, faster."]}, "run_times": ["r²SCAN+rVV10 relaxation, perturbation theory with a field and Allen–Feldman sums in our DFT code (100 atoms): 697 s on 16 vCPUs (AMD EPYC)."]}